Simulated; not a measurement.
{"formula": "Ba4Bi2O9", "space_group": "P-1", "property": "Seebeck coefficient against doping and temperature", "of": {"carriers": "electrons"}, "method": {"name": "Boltzmann equation at a constant relaxation time, on HSE06's bands with spin–orbit coupling, as our own script fitted them to its levels and r²SCAN's", "program": "The DFT code and BoltzTraP2 26.3.1", "known_error": "In our only tests with gaps over 1 eV in r²SCAN, on three oxides and TiCoSb, whose gaps reach 2.2 eV, it fell short of all 14 measured coefficients, typically by a third."}, "notes": ["BoltzTraP2 interpolated the bands from 114 k-points that symmetry leaves distinct, and misses further points near the edges by about 6 meV.", "Each mass is that of one parabolic band with as many electrons and the same conductivity or Seebeck coefficient.", "While one sign of carrier conducts, the coefficient depends on how the relaxation time changes with energy, and not on its length. The second set of values has scattering in proportion to the density of states, which in doped crystals missed measurements by more, nearly always falling short, and sometimes had the wrong sign.", "The highest power factor is sought among the dopings of 10¹⁷ to 10²¹ per cm³ that give the coefficient the carriers' own sign, and leave the Fermi level within 0.5 eV of the gap.", "Doping only moves the Fermi level in the static crystal's bands, which is crude at 10²¹ per cm³. Phonon drag and polarons are left out, and whether the crystal can be so doped or so heated isn't calculated.", "The remaining notes are on the crystal's structure and ground state.", "The gap in r²SCAN is typically 20 to 30% too narrow, by our tests."], "caution": "Some of these results are doubtful; see the notes after them.", "values": {"net_doping_per_cm3": [1e+18, 1e+19, 1e+20, 1e+21], "seebeck_coefficient_microvolt_per_K": {"300 K": [-464, -270, -108, -24], "600 K": [-563, -367, -183, -47], "900 K": [-618, -421, -229, -65]}, "seebeck_coefficient_with_scattering_by_density_of_states_microvolt_per_K": {"300 K": [-401, -210, -54, -36], "600 K": [-495, -298, -118, -61], "900 K": [-558, -361, -175, -80]}, "seebeck_coefficient_by_axis_microvolt_per_K": {"best conducting": {"300 K": [-473, -280, -122, -38], "600 K": [-586, -390, -208, -64], "900 K": [-646, -449, -257, -83]}, "second": {"300 K": [-462, -268, -105, 27], "600 K": [-551, -354, -166, 18], "900 K": [-591, -393, -197, 5]}, "third": {"300 K": [-447, -252, -78, 66], "600 K": [-516, -318, -124, 83], "900 K": [-551, -352, -153, 73]}}, "conductivity_over_relaxation_time_1e18_per_ohm_m_s": {"300 K": [0.034, 0.33, 2.9, 15], "600 K": [0.027, 0.27, 2.5, 15], "900 K": [0.023, 0.23, 2.1, 14]}, "conductivity_over_relaxation_time_by_axis_1e18_per_ohm_m_s": {"best conducting": {"300 K": [0.046, 0.46, 4.4, 37], "600 K": [0.043, 0.43, 4.2, 36], "900 K": [0.04, 0.4, 4.0, 35]}, "second": {"300 K": [0.031, 0.31, 2.7, 8.1], "600 K": [0.024, 0.24, 2.1, 7.2], "900 K": [0.018, 0.18, 1.7, 6.4]}, "third": {"300 K": [0.023, 0.23, 1.7, 1.3], "600 K": [0.015, 0.14, 1.1, 1.3], "900 K": [0.0094, 0.092, 0.76, 1.3]}}, "fermi_level_above_the_conduction_band_bottom_eV": {"300 K": [-0.07, -0.01, 0.08, 0.3], "600 K": [-0.21, -0.09, 0.05, 0.3], "900 K": [-0.38, -0.2, 0.0, 0.3]}, "conductivity_mass_in_electron_masses": {"300 K": [0.84, 0.85, 0.96, 1.8], "600 K": [1.0, 1.0, 1.1, 1.9], "900 K": [1.2, 1.2, 1.3, 2.0]}, "seebeck_mass_in_electron_masses": {"300 K": [0.79, 0.8, 0.85, 0.79], "600 K": [0.86, 0.86, 0.89, 0.78], "900 K": [0.88, 0.88, 0.88, 0.74]}, "highest_power_factor_over_relaxation_time_1e10_W_per_m_K2_s": {"300 K": 3.5, "600 K": 8.5, "900 K": 12}, "doping_at_that_power_factor_per_cm3": {"300 K": 6e+19, "600 K": 2e+20, "900 K": 2e+20}, "seebeck_coefficient_at_that_power_factor_microvolt_per_K": {"300 K": -137, "600 K": -154, "900 K": -168}, "gap_of_these_bands_eV": 2.25}, "structure": {"cell": {"a": 6.242, "b": 8.797, "c": 11.012, "alpha": 113.94, "beta": 105.86, "gamma": 90.93}, "sites": [["Ba", "2i", 0.151, 0.3879, 0.3097], ["Ba", "2i", 0.1507, 0.9104, 0.3111], ["Ba", "2i", 0.3263, 0.3265, 0.6594], ["Ba", "2i", 0.4948, 0.7435, 0.9952], ["Bi", "1a", 0, 0, 0], ["Bi", "1c", 0, 0.5, 0], ["Bi", "2i", 0.3484, 0.8445, 0.6771], ["O", "2i", 0.0547, 0.7604, 1.0048], ["O", "2i", 0.0675, 0.8115, 0.5141], ["O", "2i", 0.1261, 0.9347, 0.8263], ["O", "2i", 0.2238, 0.425, 0.8883], ["O", "2i", 0.2553, 0.5732, 0.1871], ["O", "2i", 0.2858, 0.6229, 0.687], ["O", "2i", 0.3267, 0.112, 0.1364], ["O", "2i", 0.4318, 0.2324, 0.4375], ["O", "2i", 0.4349, 0.0906, 0.7291]], "relaxed_in": "r²SCAN", "starting_structure": "a guess, made by putting other elements into another crystal's structure, and relaxing or resizing it with learned potentials"}, "ground_state": {"method": "r²SCAN", "program": "dft", "energy_above_hull_meV_per_atom": 0, "magnetic_order": "none"}, "notes_on_the_results": {"notes": ["The bands are r²SCAN's, corrected by a fit to HSE06's own levels at 49 k-points. Near the edges the fit misses a point that is left out of it by about 16 meV, on average.", "The bands have a gap of 2.25 eV, against a gap of 1.39 eV in r²SCAN with spin–orbit coupling.", "Within 0.3 eV of their bottom, the conduction bands have minima at Γ (one valley). Near the valence band's top the fit misses one of HSE06's own levels by 53 meV.", "The values without an axis are for grains of all orientations side by side. In so low a symmetry the axes are the conductivity's principal ones, which are found anew at each doping and temperature. It can conduct under 5% as well along the third as it does at best, so the coefficient there is of little use."]}, "run_times": {"this_property": ["r²SCAN+SOC single point with band energies, 5 runs (30 atoms, 20 k-points): from 29 s (bands at 7 k-points) to 1.8 min (bands at 49 k-points) on 16 vCPUs (AMD EPYC), summing to 5.4 min.", "Gaussian-process model of a hybrid's correction to the bands, 4 runs: 1 to 2 s each on 4 vCPUs (Intel Xeon), summing to 6 s.", "HSE06+SOC single point with band energies, 7 runs (30 atoms, 12 k-points, bands at 6 k-points, light settings): 98 s to 2.4 min each on 32 vCPUs (AMD EPYC), summing to 15 min.", "BoltzTraP2, band interpolation and Boltzmann transport (30 atoms, 29 bands, 114 irreducible k-points): 5 s on 4 vCPUs (Intel Xeon).", "BoltzTraP2, band interpolation and search for valleys (30 atoms, 29 bands, 114 irreducible k-points): 2 s on 4 vCPUs (Intel Xeon).", "Together these used 9.6 vCPU-hours."]}}